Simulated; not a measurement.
{"formula": "Ca2MgAu2Al3", "space_group": "Cm", "property": "Mössbauer parameters", "of": {"nucleus": "197Au"}, "method": {"name": "r²SCAN", "program": "dft", "known_error": "Those of linear gold(I) were 11 to 38% too small, and those of square-planar gold(III) up to 1.9 mm/s off, most of all where the measured one is near zero."}, "notes": ["Spin–orbit coupling is left out, which can move the gradients at and beside Au. In our tests it moved some heavy elements' by next to nothing, and Bi's in Bi₂Se₃ by over half.", "Where the asymmetry is near 1, the signs and Vzz's axis say little.", "The line was fitted to shifts from −1.47 to +2.45 mm/s, so one outside that range may be further off."], "structure": {"cell": {"a": 10.501, "b": 4.349, "c": 7.367, "beta": 90.88}, "sites": [["Ca", "2a", 0, 0, 0], ["Ca", "2a", 0.1313, 0, 0.5117], ["Mg", "2a", 0.4177, 0, 0.3132], ["Au", "2a", 0.2791, 0, 1], ["Au", "2a", 0.8457, 0, 0.5215], ["Al", "2a", 0.4154, 0, 0.7066], ["Al", "2a", 0.7099, 0, 0.8179], ["Al", "2a", 0.7196, 0, 0.2015]], "relaxed_in": "r²SCAN", "starting_structure": "a calculated one from the Open Quantum Materials Database"}, "values": {"sites": {"Au1": {"isomer_shift_mm_per_s": null, "quadrupole_splitting_mm_per_s": -1.61, "Vzz_1e21_V_per_m2": -13.4, "asymmetry": 0.91, "Vzz_axis": "along b"}, "Au2": {"isomer_shift_mm_per_s": null, "quadrupole_splitting_mm_per_s": 0.99, "Vzz_1e21_V_per_m2": 9.21, "asymmetry": 0.24, "Vzz_axis": "at 45° to its shortest bond (to Al)"}}}, "ground_state": {"method": "r²SCAN", "program": "dft", "energy_above_hull_meV_per_atom": 10, "magnetic_order": "none"}, "notes_on_the_results": {"notes": ["The parameters are for atoms at rest. Velocities are for the γ ray of 77.3 keV. The splitting has the sign of eQVzz, for the ground level's tabulated quadrupole moment Q of +547 mb (Stone, IAEA, INDC(NDS)-0833, 2021). A site's number counts its element's sites in the structure's order.", "At Au1 the isomer shift comes out as +5.19 mm/s.", "At Au2 the isomer shift comes out as +5.25 mm/s.", "By Löwdin's projections in the DFT code, Au1's d orbitals hold 9.57 electrons, and dxy + dx²−y² − (dxz + dyz)/2 − dz² is +0.04, with z along the axis of Vzz; Au2's d orbitals hold 9.61 electrons, and dxy + dx²−y² − (dxz + dyz)/2 − dz² is −0.01, with z along the axis of Vzz. These counts move charge from anions to cations, so they compare only between sites with like neighbours, and to about 0.03 electron. A positive imbalance makes Vzz more positive, but uneven p orbitals, which aren't counted, often outweigh it.", "The isomer shift is against a source in Pt, from the density at the nucleus by a straight line that is fitted to the measured shifts of 12 sites. It misses those by nearly a fifth of their range, so the shift isn't given as a value."]}, "run_times": {"this_property": ["r²SCAN single point with electric field gradients (8 atoms, 2,520 k-points): 4.5 min on 4 vCPUs (Intel Xeon).", "r²SCAN single point with electric field gradients on a coarser k-mesh as a check (8 atoms, 1,080 k-points): 2.5 min on 4 vCPUs (Intel Xeon).", "r²SCAN single point (8 atoms, 540 k-points): 16 s on 16 vCPUs (AMD EPYC).", "Together these used 32 vCPU-minutes."]}}